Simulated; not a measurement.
{"formula": "SmFe2Ge2", "space_group": "I4/mmm", "property": "plasma frequency and Fermi velocity", "method": {"name": "r²SCAN", "program": "Our DFT code and BoltzTraP2 26.3.1", "known_error": "In our tests on 28 metals, its plasma frequencies missed the measured ones by 13% in the median and were mostly too high, most of all in the magnets Fe and FeSn, at 1.7 and 2.6 times the measured."}, "notes": ["BoltzTraP2 interpolated the bands from 210 irreducible k-points. The sums over the Fermi surface are at 300 K, without spin–orbit coupling. The plasma frequency is Drude's, unscreened. All electrons are taken to have one mean free path λ, which isn't calculated. Correlations that make electrons heavier are left out.", "These are the figures of the magnetic order that is given, and can change much with that order.", "The remaining notes are on the crystal's structure and ground state.", "Sm is calculated as trivalent, with its 4f electrons held in the core, so their moment and levels are left out. Its PAW file is pslibrary's, regenerated with an added f projector that was set by agreement with VASP.", "r²SCAN can give a metal moments that are too large, or that the real one lacks, and can choose the wrong order."], "structure": {"cell": {"a": 3.968, "c": 10.902}, "sites": [["Sm", "2a", 0, 0, 0], ["Fe", "4d", 0, 0.5, 0.25], ["Ge", "4e", 0, 0, 0.3838]], "relaxed_in": "r²SCAN", "starting_structure": "a calculated one from the Materials Project"}, "values": {"plasma_frequency_eV": 3.88, "rms_fermi_velocity_1e5_m_per_s": 5.46, "resistivity_times_mean_free_path_1e-16_ohm_m2": 19.9, "lowest_plasma_frequency_eV": 3.7, "highest_plasma_frequency_eV": 4.23, "resistivity_times_mean_free_path_along_best_axis_1e-16_ohm_m2": 19.4, "resistivity_times_mean_free_path_along_worst_axis_1e-16_ohm_m2": 20.2, "spin_polarisation_of_current_percent": 63}, "ground_state": {"method": "r²SCAN", "program": "our DFT code", "energy_above_hull_meV_per_atom": 0, "magnetic_order_without_4f_moments": "ferromagnetic"}, "notes_on_the_results": {"notes": ["The plasma frequency is 3.70 eV in the ab plane and 4.23 along c, with a root mean square of 3.88.", "The resistivity times λ is 20.2 × 10⁻¹⁶ Ω m² in the ab plane and 19.4 along c, with a harmonic mean of 19.9.", "The mean plasma frequency is 3.51 eV for the majority spin and 1.67 eV for the minority spin, which add in squares. In these sums the two spins have 0.15 and 0.18 states per eV and atom, with root-mean-square velocities of 7.41 and 3.14 × 10⁵ m/s. With one relaxation time, the current's spin polarisation is 63%, in favour of the majority spin."]}, "run_times": {"this_property": ["Our DFT code, r²SCAN single point with band energies (5 atoms, 1,568 k-points, bands at 89 k-points, spin-polarised): 26 s on 4 vCPUs (AMD EPYC).", "Our DFT code, r²SCAN single point with band energies, 2 runs (5 atoms, 1,568 k-points, spin-polarised): 11 s (bands at 210 k-points) and 19 s (bands at 320 k-points) on 16 vCPUs (AMD EPYC).", "BoltzTraP2, band interpolation and Boltzmann transport, 2 runs (5 atoms, 8 bands): 9 s (89 irreducible k-points) and 11 s (210 irreducible k-points) on 4 vCPUs (AMD EPYC).", "Together these used 11 vCPU-minutes."]}}